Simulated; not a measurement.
{"formula": "Si", "space_group": "Fd-3m", "property": "point defect", "of": {"defect": "Cl on Si's site"}, "method": {"name": "HSE06 supercell at one k-point, with the atoms relaxed from where r²SCAN left them after a search in PBEsol, and corrected for its size, with r²SCAN's changes of energy in a larger supercell of 128 atoms", "program": "VASP 6.6.1, with our DFT code for the band gap and the permittivities, our DFT code for the step to the valence-band top, and pydefect 0.10.1 for the correction", "known_error": "This sort of defect wasn't checked systematically, but donors' levels deeper than 0.1 eV were 0.3 eV from measured ones on average, and anion vacancies' 0.5 eV; those tests had no larger supercell and no relaxation in the hybrid. This method failed a later check on impurities of many sorts, though it would have passed without the cases in Ge. It missed 11 of 52 measured levels, and we allowed at most a fifth. With each missed one put at a band edge, it was off by 17% of the gap on average, and a guess of mid-gap by 24%. That leaves out 54 more, which it hadn't settled or hadn't been run for. Of the 33 in hosts other than Ge it missed 2, and was off by 9%, against that guess's 24%. Any check of this hybrid's levels against measurement, here or in the notes, used r²SCAN's step from the supercell's highest filled level to the valence-band top. None was repeated with the hybrid's own step, which is used here. That step is calculated in our DFT code, and is taken to be the same in VASP."}, "notes": ["Only the nearest neighbours are listed, so longer bonds may be left out."], "caution": "Some of these results are doubtful; see the notes after them.", "values": {"host_band_gap_eV": 1.15, "stable_charges": [2, 1, 0], "transition_levels": [{"charges": "+2/+1", "above_valence_band_eV": 0.22, "below_conduction_band_eV": 0.93}, {"charges": "+1/0", "above_valence_band_eV": 0.77, "below_conduction_band_eV": 0.37}]}, "structure": {"origin_choice": 2, "cell": {"a": 5.444}, "sites": [["Si", "8a", 0.125, 0.125, 0.125]], "relaxed_in": "r²SCAN", "starting_structure": "a measured one from the Crystallography Open Database"}, "ground_state": {"method": "r²SCAN", "program": "our DFT code", "energy_above_hull_meV_per_atom": 0, "magnetic_order": "none"}, "notes_on_the_results": {"notes": ["Charges from +3 to −3 were calculated, in a supercell of 54 atoms whose images lie 11.5 Å apart. There, at one mean-value k-point, away from Γ, VASP relaxed 27 defect structures with PBEsol, and then, with r²SCAN, the best at each charge that the defect held. A relaxation stops, often at its first step in the second functional, once it is predicted to gain under 4 meV more in the first or 8 meV in the second, and that gain is counted. One that runs out of steps may have up to 50 meV left. The size correction (after Kumagai and Oba) uses a static permittivity of 11.7.", "VASP then relaxed the perfect cell and seven of the defect's structures in HSE06, on the same lattice. The perfect cell's atoms hardly moved. The valence-band top is the perfect cell's highest level, moved by HSE06's own step from its k-point to the true top, and the gap of 1.1 eV is HSE06's by our DFT code. The step from the perfect cell's highest filled level to the valence-band top is 0.23 eV, by two HSE06 runs in our DFT code on r²SCAN's structures: the perfect supercell at its one k-point, and the crystal's own cell on a k-mesh. Having only one k-point shifts that level, usually downwards through the exact exchange, and counting the step from it cancels that error.", "With r²SCAN, VASP also relaxed the states that are stable or nearly so in a larger supercell, of 128 atoms whose images lie 15.4 Å apart, and corrected them likewise. That changed their energies by +0.09 eV at +2, +0.15 eV at +1, +0.11 eV at 0, +0.29 eV at −1 and +0.23 eV at −2. HSE06 wasn't run in that cell, and its energies at those charges are given the same changes.", "As the Fermi level rises through the gap, the defect's charge goes from +2 to +1, then 0. (+2/+1) lies 0.22 eV above the valence-band top and 0.93 eV below the conduction-band bottom. (+1/0) lies 0.77 eV above the valence-band top and 0.37 eV below the conduction-band bottom. No negative state was found to be stable in the gap (though the crossing (0/−1) lies only 0.04 eV inside the conduction band).", "Counting from the valence-band top, the study from r²SCAN's energies, in the same gap, has (+2/+1) at 0.21 eV; (+1/0) at 0.77 eV.", "At a charge of +2, with one unpaired electron and 57% of the atoms' spin on two Si, it has 2 Si at 2.36 to 2.49 Å, where Si had 4 Si at 2.36 Å (of which 2 Si are now 2.89 to 2.92 Å away), and lies 0.3 Å off the site. At a charge of +1, it has 4 Si at 2.29 to 2.80 Å, where Si had 4 Si at 2.36 Å, and lies 0.3 Å off the site. At a charge of 0, with one unpaired electron and 52% of the atoms' spin on two Si, it has 2 Si at 2.34 Å, where Si had 4 Si at 2.36 Å (of which 2 Si are now 2.95 to 2.99 Å away), and lies 0.6 Å off the site.", "At a charge of −1 it can rearrange, but the best such structure that was found misses being stable by 0.04 eV where it comes nearest: it has 2 Si at 2.29 Å, where Si had 4 Si at 2.36 Å (of which 2 Si are now 3.01 Å away), and lies 1.3 Å off the site.", "The defect's own relaxation in HSE06 gained 0.01 eV at +3, 0.00 eV at +2, 0.00 eV at +1, 0.01 eV at 0, 0.01 eV at −1, 0.01 eV at −2 and 0.01 eV at −3.", "No figures are given for its capture of a hole at a charge of 0, since the runs don't settle how much energy the atoms then give to phonons.", "That near the valence-band top, and at so high a charge, (+2/+1) may not lie in the gap at all, given the error of the correction for the cell's size.", "The functionals r²SCAN, HSE06 and DD-RSH-CAM agree that this defect can turn positive (a donor level), and that it is stable at a charge of +2, +1 and 0. A level counts here however deep it is, and needn't dope the crystal. Of the levels that can be compared, (+2/+1) differs most: r²SCAN, HSE06 and DD-RSH-CAM put it 18%, 19% and 15% of the way up their gaps, and differ by 4% of the gap. These results aren't independent: each hybrid starts from r²SCAN's structures and spins and tries no other charge, and r²SCAN takes HSE06's band edges.", "The remaining notes are on the crystal's structure and ground state.", "At its size, the gap in r²SCAN is typically 20 to 40% too narrow, by our tests, and can be under half the real one."]}, "run_times": {"this_property": ["Our DFT code, r²SCAN single point (2 atoms, 6×6×6 k-mesh): 5 s on 4 vCPUs (Intel Xeon).", "Our DFT code, HSE06 single point with band energies (2 atoms, 7×7×7 k-mesh, bands at 3 k-points): 4 s on 16 vCPUs (Intel Xeon).", "Our DFT code, r²SCAN single point with band energies (2 atoms, 432 k-points, bands at 4 k-points): 5 s on 4 vCPUs (Intel Xeon).", "Our DFT code, r²SCAN DFPT Γ-point phonons, permittivity and Born charges with their ground state (2 atoms, 7×7×7 k-mesh, 12×12×12 k-mesh for the density and further k-points of its own for the field's response): 14 s on 4 vCPUs (Intel Xeon).", "pydefect, finite-size charge corrections, 43 runs: 1 to 3 s each on 4 vCPUs, summing to 89 s.", "Our DFT code, HSE06 single point of the perfect supercell for the step to the valence-band top (54 atoms, 1 k-point): 16 s on 16 vCPUs (Intel Xeon).", "Our DFT code, HSE06 single point with band edges for the step to the valence-band top (2 atoms, 576 k-points): 12 s on 16 vCPUs (Intel Xeon).", "Its runs, timed or not, include those on the perfect crystal, and the semilocal search for the defect's structures."]}}